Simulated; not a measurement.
{"formula": "Ca4GaAl3", "space_group": "Pmm2", "property": "electric field gradients and quadrupole couplings", "method": {"name": "r²SCAN", "program": "dft", "known_error": "In our tests on 74 crystals, 83 quadrupole couplings of various elements lay typically 10% from the measured ones, and within 25% four times in five, though small ones can be far off."}, "notes": ["The gradients are for atoms at rest. Vzz is the tensor's principal value of largest size. A coupling is the size of eQVzz/h, for the isotope's tabulated quadrupole moment Q (Stone, IAEA, INDC(NDS)-0833, 2021). A site's number counts its element's sites in the structure's order."], "caution": "Some of these results are doubtful; see the notes after them.", "structure": {"cell": {"a": 4.107, "b": 4.475, "c": 11.789}, "sites": [["Ca", "1a", 0, 0, 0], ["Ca", "1b", 0, 0.5, 0.3038], ["Ca", "1c", 0.5, 0, 0.5079], ["Ca", "1d", 0.5, 0.5, 0.7997], ["Ga", "1a", 0, 0, 0.7193], ["Al", "1b", 0, 0.5, 0.5917], ["Al", "1c", 0.5, 0, 0.2157], ["Al", "1d", 0.5, 0.5, 0.0886]], "relaxed_in": "r²SCAN", "starting_structure": "a calculated one from the Alexandria database"}, "values": {"sites": {"Ca1": {"Vzz_1e21_V_per_m2": 0.83, "asymmetry": 0.74, "isotope": "43Ca", "quadrupole_coupling_size_MHz": 0.817, "highest_NQR_line_MHz": 0.165}, "Ca2": {"Vzz_1e21_V_per_m2": 0.9, "asymmetry": 0.8, "isotope": "43Ca", "quadrupole_coupling_size_MHz": 0.886, "highest_NQR_line_MHz": 0.177}, "Ca3": {"Vzz_1e21_V_per_m2": 0.93, "asymmetry": 0.33, "isotope": "43Ca", "quadrupole_coupling_size_MHz": 0.919, "highest_NQR_line_MHz": 0.195}, "Ca4": {"Vzz_1e21_V_per_m2": 0.93, "asymmetry": 0.65, "isotope": "43Ca", "quadrupole_coupling_size_MHz": 0.917, "highest_NQR_line_MHz": 0.188}, "Ga": {"Vzz_1e21_V_per_m2": 7.34, "asymmetry": 0.04, "isotope": "69Ga", "quadrupole_coupling_size_MHz": 30.4, "highest_NQR_line_MHz": 15.2}, "Al1": {"Vzz_1e21_V_per_m2": 2.11, "asymmetry": 0.15, "Vzz_axis": "along a", "isotope": "27Al", "quadrupole_coupling_size_MHz": 7.47, "highest_NQR_line_MHz": 2.23}, "Al2": {"Vzz_1e21_V_per_m2": 2.71, "asymmetry": 0.15, "Vzz_axis": "along a", "isotope": "27Al", "quadrupole_coupling_size_MHz": 9.61, "highest_NQR_line_MHz": 2.87}, "Al3": {"Vzz_1e21_V_per_m2": 2.73, "asymmetry": 0.11, "Vzz_axis": "along a", "isotope": "27Al", "quadrupole_coupling_size_MHz": 9.68, "highest_NQR_line_MHz": 2.9}}}, "ground_state": {"method": "r²SCAN", "program": "dft", "energy_above_hull_meV_per_atom": 36, "magnetic_order": "none"}, "notes_on_the_results": {"notes": ["By Löwdin's projections, Al1's p orbital along the axis of Vzz holds 0.79 electrons, and the two across it 0.85 each on average; Al2's p orbital along the axis of Vzz holds 0.78 electrons, and the two across it 0.89 each on average; Al3's p orbital along the axis of Vzz holds 0.78 electrons, and the two across it 0.89 each on average. These counts move charge from anions to cations, so they compare only between sites with like neighbours, and to about 0.03 electron. In our tests an imbalance of under 0.2 electron followed the gradient poorly.", "At Ca1, Ca2, Ca3, Ca4 and Ga, a coarser mesh of k-points may change the gradient by up to a quarter, or by 0.04 × 10²¹ V/m² where it is small.", "Where the asymmetry is near 1, Vzz's sign and axis say little."]}, "run_times": {"this_property": ["r²SCAN single point with electric field gradients, 2 runs (8 atoms): 14 s (864 k-points) and 17 s (1,820 k-points) on 16 vCPUs (AMD EPYC).", "r²SCAN single point (8 atoms, 384 k-points): 25 s on 4 vCPUs (AMD EPYC).", "Together these used 9.9 vCPU-minutes."]}}